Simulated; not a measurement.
{"conductor": "WC (WC type)", "space_group": "P-6m2 (187)", "shape": "a free-standing wire along [0001]", "atoms_in_the_bare_cut's_repeat": "W4C4", "nominal_diameter_nm_at_r²SCAN's_lattice": 0.61, "series": ["The wires of WC (WC type) along [0001]"], "about": "The ballistic conductance counts the channels that are open along the current, with the atoms at rest. It's the most that this perfect periodic structure could pass, with ideal contacts, and isn't a resistivity: a real line conducts far less once it's longer than a mean free path, and roughness can scatter its surface's states most.", "method": "Plane-wave PAW DFT in VASP, in r²SCAN, PBEsol, RPBE and PBEsol+SOC, at 450 eV, with the datasets C and W_sv, about 11 Å of vacuum and no dipole correction. The structure is r²SCAN's, and in PBEsol and RPBE it's scaled evenly to that method's own bulk volume, without being relaxed again. PBEsol+SOC adds spin–orbit coupling to PBEsol's converged potential from a run with no spin, without further self-consistency. The self-consistent run, which gives the work function, has a Gaussian smearing of 0.06 eV, and k-points that span 60 Å or more. In its fixed potential we took the bands and their slopes at 133 k-points in r²SCAN, on a mesh that is 8 times as fine near the Fermi level. Our own script then continued each level linearly across its cell of that mesh, found the chemical potential at 300 K, and averaged the number of open channels over the electrons' energies. The bulk's values are calculated likewise, along the same direction. The nominal diameter and cross-section are those of a cylinder that holds the conductor's atoms at the bulk's mean volume for an atom. The excess energy is at 0 K, over as much of the bulk crystal as its atoms make. 1 fΩ m² is 10⁻¹⁵ Ω m², and one quantum is 77.5 µS.", "structure_found_by": "Of the round cuts of about this diameter through the crystal, we took the one that breaks the fewest bonds for its girth and keeps near the formula, by a count of bonds and not by DFT. It keeps r²SCAN's bulk lattice along its axis, in the shortest repeat. PBEsol relaxed all its atoms, both as cut and from a shaken start with no symmetry. The shaken one ended no lower, to within 5 meV, so r²SCAN then relaxed the other. Longer repeats and other packings weren't searched, so it needn't be the lowest form, and a real wire might reconstruct or break up. r²SCAN's relaxation has 0.1 eV of smearing, and k-points that span 40 Å or more. With those it also tried a start with parallel moments and one with mixed signs. The cell is 0.101 eV lower with moments, so it was relaxed again with them, and the other methods start from those. Each method's final run also started from larger moments, whose state is taken, with no further relaxation, if it's over 3 meV lower. r²SCAN was also searched again with its final run's settings, from parallel and mixed moments, and the lowest settled state is taken if it's over 3 meV lower, in that method alone and with no further relaxation. Another magnetic order may be lower still.", "tests": "Our sums gave free electrons' exact conductance within 1% in one, two and three dimensions, but they can miscount at a node or a small gap, usually upwards, unless the mesh there is very fine. Several metals' bulk conductances are within about 1% of those that a second code, our DFT code, gave by another method, and CoSi's and CuAl2's within 3%. A finer mesh moved most tested bulks' by at most about 1%. In six wires, of Cu, Ru, Mo, NiAl, CoSi and NbAs, a cutoff of 600 eV, 5 Å more vacuum or denser k-points in the self-consistent run moved r²SCAN's conductance by at most 1.3%, its excess energy by 0.2% and its work function by 0.09 eV (2%). Two other settings matter more. ", "lab_check": "The conductance hasn't been checked against measurements. The work functions missed our check, on 24 clean faces of ten elements, in films of 1.5 nm or more, against Derry, Kern and Worth's recommended values (as arXiv:1902.07811 quotes them). On average r²SCAN's were 0.28 eV (5.9%) off, PBEsol's 0.20 eV (4.2%) and RPBE's 0.41 eV (8.7%), mostly too low, where our mark was 5%. Their changes between faces were 38 to 43% off, against a mark of 35%, though about 89% had the right sign.", "doubts": ["Some of these results are doubtful; see the notes after them."], "results": {"r²SCAN": {"ballistic_conductance_along": {"[0001]": {"in_quanta_of_2e2_over_h": 3.88, "per_area_of_the_cross_section_per_fOhm_m2": 1.02, "the_bulk's_per_fOhm_m2": 0.221, "over_the_bulk's": 4.61, "quanta_with_the_chemical_potential_shifted_by_eV": {"-0.2": 3.25, "-0.1": 3.49, "+0.1": 3.69, "+0.2": 4.34}, "percent_in_the_up_spin": 64, "conductivity_over_the_bulk's_if_all_states_had_one_lifetime": 7.96}}, "density_of_states_at_the_chemical_potential_per_eV_and_atom_of_the_conductor": 0.233, "the_bulk's_density_of_states": 0.135, "work_function_eV": 4.75, "excess_energy_eV_per_atom": 1.454, "excess_energy_per_nominal_surface_J_m2": 3.41, "moments_in_the_atoms'_spheres_muB": {"least": -0.19, "most": 0.46, "sum": 0.77}}, "PBEsol": {"lengths_scaled_by": 0.9952, "ballistic_conductance_along": {"[0001]": {"in_quanta_of_2e2_over_h": 4.08, "per_area_of_the_cross_section_per_fOhm_m2": 1.08, "the_bulk's_per_fOhm_m2": 0.245, "over_the_bulk's": 4.42, "quanta_with_the_chemical_potential_shifted_by_eV": {"-0.2": 4.22, "-0.1": 4.45, "+0.1": 4.3, "+0.2": 5.59}, "percent_in_the_up_spin": 49, "conductivity_over_the_bulk's_if_all_states_had_one_lifetime": 6.32}}, "density_of_states_at_the_chemical_potential_per_eV_and_atom_of_the_conductor": 0.655, "the_bulk's_density_of_states": 0.15, "work_function_eV": 4.97, "excess_energy_eV_per_atom": 1.56, "excess_energy_per_nominal_surface_J_m2": 3.69, "moments_in_the_atoms'_spheres_muB": {"least": -0.07, "most": 0.09, "sum": 0.16}}, "RPBE": {"lengths_scaled_by": 1.0065, "ballistic_conductance_along": {"[0001]": {"in_quanta_of_2e2_over_h": 4.32, "per_area_of_the_cross_section_per_fOhm_m2": 1.12, "the_bulk's_per_fOhm_m2": 0.229, "over_the_bulk's": 4.91, "quanta_with_the_chemical_potential_shifted_by_eV": {"-0.2": 3.8, "-0.1": 3.62, "+0.1": 4.89, "+0.2": 4.41}, "percent_in_the_up_spin": 57, "conductivity_over_the_bulk's_if_all_states_had_one_lifetime": 7.91}}, "density_of_states_at_the_chemical_potential_per_eV_and_atom_of_the_conductor": 0.44, "the_bulk's_density_of_states": 0.151, "work_function_eV": 4.59, "excess_energy_eV_per_atom": 1.286, "excess_energy_per_nominal_surface_J_m2": 2.98, "moments_in_the_atoms'_spheres_muB": {"least": -0.12, "most": 0.4, "sum": 0.73}}, "PBEsol+SOC": {"lengths_scaled_by": 0.9952, "ballistic_conductance_along": {"[0001]": {"in_quanta_of_2e2_over_h": 3.9, "per_area_of_the_cross_section_per_fOhm_m2": 1.04, "the_bulk's_per_fOhm_m2": 0.239, "over_the_bulk's": 4.34, "quanta_with_the_chemical_potential_shifted_by_eV": {"-0.2": 3.04, "-0.1": 3.2, "+0.1": 4.44, "+0.2": 5.58}, "conductivity_over_the_bulk's_if_all_states_had_one_lifetime": 5.35}}, "density_of_states_at_the_chemical_potential_per_eV_and_atom_of_the_conductor": 0.564, "the_bulk's_density_of_states": 0.156}}, "agreement_on_the_conductance_per_area": {"[0001]": {"range_across_methods_as_percent_of_their_mean": 10, "it_is": "above the bulk's in every method"}}, "inside_the_wire": {"about": "In r²SCAN. The shares of the conductance along [0001] weigh each state by its projections on the atoms' spheres, which favour d orbitals.", "a_bond_joins_atoms_of_the_ideal_cut_within_A": 2.64, "percent_of_the_bulk's_bonds_lost": 33, "mean_change_in_a_bond's_length_percent": 3.5, "widest_distance_across_between_nuclei_A": 4.1, "percent_of_atoms_that_lost_a_bond": 75, "percent_of_the_conductance_on_those": 75}, "structure_in_r²SCAN": {"repeat_A": [[2.8405, 0.0, 0.0]], "currents'_directions": {"[0001]": [1.0, 0.0, 0.0]}, "atoms_A": [["W", 0.0, 5.198, 5.762], ["C", 1.42, 2.116, 7.341], ["C", 1.42, 6.121, 6.954], ["C", 1.42, 3.822, 5.149], ["W", 0.0, 3.048, 8.524], ["W", 0.0, 2.499, 5.879], ["W", 0.0, 5.766, 8.422], ["C", 1.42, 4.43, 9.126]], "their_moments_muB": [0.46, -0.02, -0.02, -0.02, 0.46, 0.16, -0.19, -0.02]}, "notes_on_the_results": {"doubts": ["An atom moved by 1.0 Å from the ideal cut, so this has partly rebuilt itself, and may no longer have the named faces or the crystal's packing.", "It has moments in r²SCAN, unlike the bulk in these runs. r²SCAN tends to overestimate a metal's moments, so they may be too large or spurious.", "The methods differ by over half on the largest moment, which is part of their spread.", "PBEsol's state has some spin, which PBEsol+SOC leaves out, so their difference needn't have the size, or even the sign, of spin–orbit coupling's own effect."]}, "run_times": ["r²SCAN relaxation of a bulk crystal, in VASP, 2 runs (2 atoms): 16 to 41 s each on 16 vCPUs (AMD EPYC, Intel Xeon).", "r²SCAN bands of a bulk crystal, in VASP (2 atoms): 1,062 s on 16 vCPUs (AMD EPYC).", "PBEsol relaxation of a bulk crystal, in VASP, 2 runs (2 atoms): 11 to 50 s each on 16 vCPUs (AMD EPYC, Intel Xeon).", "PBEsol bands of a bulk crystal, in VASP (2 atoms): 257 s on 16 vCPUs (AMD EPYC).", "RPBE relaxation of a bulk crystal, in VASP, 2 runs (2 atoms): 10 to 38 s each on 16 vCPUs (AMD EPYC, Intel Xeon).", "RPBE bands of a bulk crystal, in VASP (2 atoms): 310 s on 16 vCPUs (AMD EPYC).", "PBEsol bands with spin–orbit coupling of a bulk crystal, in VASP (2 atoms): 1,563 s on 16 vCPUs (AMD EPYC).", "PBEsol relaxation of a wire, in VASP, which ended unfinished (8 atoms): 601 s on 16 vCPUs (AMD EPYC).", "PBEsol relaxation of a wire, in VASP, 2 runs (8 atoms): 66 to 274 s each on 16 vCPUs (Intel Xeon).", "r²SCAN relaxation of a wire, in VASP, 2 runs (8 atoms): 359 to 470 s each on 16 vCPUs (AMD EPYC).", "r²SCAN single point of a wire, in VASP, 5 runs (8 atoms): 151 to 884 s each on 16 vCPUs (AMD EPYC, Intel Xeon).", "r²SCAN bands of a wire, in VASP (8 atoms): 1,199 s on 16 vCPUs (AMD EPYC).", "r²SCAN single point of a bulk crystal, in VASP (2 atoms): 24 s on 16 vCPUs (Intel Xeon).", "PBEsol bands of a wire, in VASP (8 atoms): 667 s on 16 vCPUs (AMD EPYC).", "PBEsol single point of a wire, in VASP (8 atoms): 97 s on 16 vCPUs (AMD EPYC).", "PBEsol single point of a bulk crystal, in VASP (2 atoms): 12 s on 16 vCPUs (Intel Xeon).", "RPBE bands of a wire, in VASP (8 atoms): 470 s on 16 vCPUs (AMD EPYC).", "RPBE single point of a wire, in VASP (8 atoms): 86 s on 16 vCPUs (Intel Xeon).", "RPBE single point of a bulk crystal, in VASP (2 atoms): 14 s on 16 vCPUs (AMD EPYC).", "PBEsol bands with spin–orbit coupling of a wire, in VASP (8 atoms): 1,165 s on 16 vCPUs (AMD EPYC)."]}